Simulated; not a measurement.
{"formula": "Sc5As3", "space_group": "Pnma", "property": "plasma frequency and Fermi velocity", "method": {"name": "r²SCAN", "program": "The DFT code and BoltzTraP2 26.3.1", "known_error": "In our tests on 28 metals, its plasma frequencies missed the measured ones by 13% in the median and were mostly too high, most of all in the magnets Fe and FeSn, at 1.7 and 2.6 times the measured."}, "notes": ["BoltzTraP2 interpolated the bands from 1062 irreducible k-points. The sums over the Fermi surface are at 300 K, without spin–orbit coupling. The plasma frequency is Drude's, unscreened. All electrons are taken to have one mean free path λ, which isn't calculated. Correlations that make electrons heavier are left out."], "values": {"plasma_frequency_eV": 1.33, "rms_fermi_velocity_1e5_m_per_s": 1.42, "resistivity_times_mean_free_path_1e-16_ohm_m2": 42.5, "lowest_plasma_frequency_eV": 1.16, "highest_plasma_frequency_eV": 1.48, "resistivity_times_mean_free_path_along_best_axis_1e-16_ohm_m2": 36.2, "resistivity_times_mean_free_path_along_worst_axis_1e-16_ohm_m2": 53.6}, "structure": {"cell": {"a": 10.751, "b": 8.137, "c": 7.245}, "sites": [["Sc", "4c", 0.004, 0.25, 0.0294], ["Sc", "4c", 0.2219, 0.25, 0.3346], ["Sc", "4c", 0.2941, 0.25, 0.8487], ["Sc", "8d", 0.0718, 0.0532, 0.6902], ["As", "4c", 0.4817, 0.25, 0.0836], ["As", "8d", 0.1725, 0.5094, 0.0627]], "relaxed_in": "r²SCAN", "starting_structure": "a calculated one from the Materials Project"}, "ground_state": {"method": "r²SCAN", "program": "dft", "energy_above_hull_meV_per_atom": 0, "magnetic_order": "none"}, "notes_on_the_results": {"notes": ["The plasma frequency is 1.48 eV along b, 1.33 along a and 1.16 along c, with a root mean square of 1.33. On their own k-mesh, these sums have 0.67 states per eV and atom at the Fermi level.", "The resistivity times λ is 36.2 × 10⁻¹⁶ Ω m² along b, 41.2 along a and 53.6 along c, with a harmonic mean of 42.5."]}, "run_times": {"this_property": ["r²SCAN single point with band energies, 10 runs (32 atoms, 72 k-points): from 29 s (bands at 30 k-points) to 2.9 min (bands at 531 k-points) on 16 vCPUs (AMD EPYC), summing to 20 min.", "BoltzTraP2, band interpolation and Boltzmann transport, 5 runs (32 atoms): from 3 s (15 bands, 30 irreducible k-points) to 9 s (16 bands, 1,062 irreducible k-points) on 4 vCPUs (AMD EPYC), summing to 22 s.", "Together these used 5.3 vCPU-hours."]}}